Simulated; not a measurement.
{"formula": "K3NaTe2", "space_group": "Ibam", "property": "relaxed structure and formation energy", "method": {"name": "r²SCAN+rVV10", "program": "dft"}, "notes": ["A learned potential took the relaxation's first steps, and DFT finished it. No distortion of lower symmetry was looked for, except any that an order of spins or orbitals brings, so the crystal may be unstable against one.", "The values with spin–orbit coupling rest on a further run, with no atom moved. All the others leave it out.", "The hull is built from a list of measured and predicted phases of these elements, in the same method. Most of those were relaxed by a learned potential and then loosely by DFT, which in a few left the potential's cell as it was.", "A label such as K1 counts that element's sites, in the structure's order.", "The formation energy is relative to bcc K, bcc Na and trigonal Te.", "Our list of phases has no other structure of this formula, so none was compared.", "The gap in r²SCAN+rVV10 is typically 20 to 30% too narrow, by our tests.", "With spin–orbit coupling a gap in r²SCAN+rVV10 is usually too narrow, so it needn't be nearer the real one than the gap without."], "structure": {"cell": {"a": 7.412, "b": 17.098, "c": 7.157}, "sites": [["K", "4a", 0, 0, 0.25], ["K", "8j", 0.2374, 0.3203, 0], ["Na", "4b", 0.5, 0, 0.25], ["Te", "8j", 0.2259, 0.6182, 0]], "relaxed_in": "r²SCAN+rVV10", "before_relaxation": {"source": "a calculated one from the Alexandria database", "space_group": "Ibam", "cell": {"a": 7.96, "b": 16.986, "c": 7.172}, "sites": [["K", "4a", 0, 0, 0.25], ["K", "8j", 0.1983, 0.3177, 0], ["Na", "4b", 0.5, 0, 0.25], ["Te", "8j", 0.2234, 0.6155, 0]]}}, "values": {"formation_energy_eV_per_atom": -1.168, "energy_above_hull_meV_per_atom": 38, "cohesive_energy_eV_per_atom": 2.65, "band_gap_eV": 2.49, "gap_is_direct": true, "least_direct_gap_eV": 2.49, "density_g_per_cm3": 2.9, "volume_Å3_per_atom": 37.79, "magnetic_order": "none", "formation_energy_with_spin_orbit_eV_per_atom": -1.163, "band_gap_with_spin_orbit_eV": 2.27, "least_direct_gap_with_spin_orbit_eV": 2.27, "dimensions_of_bonding": 3, "is_polar": false, "nearest_neighbours_Å": {"Na–Te": 3.18, "K–Te": 3.38}, "neighbours": {"K1": "4 Te at 3.38 Å [KTe₄ tetrahedron, angles 106 to 116°]", "K2": "5 Te at 3.47 to 4.11 Å, 2 Na at 3.97 Å and 2 K at 4.05 Å", "Na": "4 Te at 3.18 Å [NaTe₄ tetrahedron, angles 101 to 116°]", "Te": "2 Na at 3.18 Å and 7 K at 3.38 to 4.11 Å"}, "shortest_distances_of_other_pairs_Å": {"K–K": 3.58, "Na–Na": 3.58, "K–Na": 3.71}, "lowest_mixture_of_other_formulas": [{"formula": "K2Te", "space_group": "Fm-3m", "share_of_atoms": 0.5, "formation_energy_eV_per_atom": -1.205, "structure_is_from": "the Materials Project"}, {"formula": "KNaTe", "space_group": "Pnma", "share_of_atoms": 0.5, "formation_energy_eV_per_atom": -1.207, "structure_is_from": "the Materials Project"}], "energy_above_that_mixture_meV_per_atom": 38}, "notes_on_the_results": {"notes": ["Through its 4 Te, Na shares edges with 2 Na. That count leaves out K.", "No moments survive from a start with parallel spins.", "The band gap is direct, at Γ."], "on_the_method": {"known_error": "On compounds with a large volume per atom in our tests, it missed measured formation enthalpies by 0.06 eV per atom and volumes by 1.7% on average. Its competing phases and elements may have used any of our builds. Put on one zero, their energies agreed within 0.13 meV per atom in nine of ten, but about one magnetic run in fifty ended in another state."}}, "run_times": {"relaxation_and_ground_state": ["The learned potential PET-MAD, first guess at the structure, which DFT may not use (12 atoms): 13 s on 4 vCPUs (AMD EPYC).", "r²SCAN+rVV10 single point, 2 runs (12 atoms): 15 s (16 k-points) and 31 s (24 k-points, spin-polarised) on 4 vCPUs (Intel Xeon).", "r²SCAN+rVV10 relaxation, 3 runs (12 atoms): from 3 s (24 k-points, 2 steps) to 18 s (24 k-points, 7 steps) on 16 vCPUs, summing to 31 s.", "r²SCAN+rVV10 single point with band energies (12 atoms, 24 k-points, bands at 45 k-points): 4 s on 16 vCPUs (AMD EPYC).", "r²SCAN+rVV10 single point with band energies (12 atoms, 24 k-points, bands at 5 k-points): 19 s on 4 vCPUs (Intel Xeon).", "r²SCAN+rVV10+SOC single point with band energies, 2 runs (12 atoms, 16 k-points): 12 s (bands at 10 k-points) and 24 s (with a search for the band edges over many further k-points) on 16 vCPUs (Intel Xeon).", "Together these used 24 vCPU-minutes."]}}